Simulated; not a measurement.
{"formula": "Ca2AlO3Cl", "space_group": "P4/nmm", "property": "refractive index and optical absorption", "method": {"name": "r²SCAN+rVV10 by independent particles, moved to HSE06's gap, without excitons, local fields, phonons or spin–orbit coupling", "program": "dft", "known_error": "In our tests on 54 crystals with direct gaps over 1.2 eV, it missed the refractive index measured below the gap by 3% on average, while Abbe numbers were about a quarter too high, and absorption near the edge was often only half the measured."}, "notes": ["Local fields would lower the index and the absorption most for light polarised perpendicular to its layers. In our tests on four layered semiconductors, that index less the one within the layers was 0.2 to 0.6 too high, so a large birefringence may be half the real one, and a small one many times too small or of the wrong sign.", "The remaining notes are on the crystal's structure and ground state.", "The gap in r²SCAN+rVV10 is typically 20 to 30% too narrow, by our tests."], "values": {"refractive_index_at_long_wavelengths": 1.79, "electronic_permittivity": 3.2, "refractive_index_at_589_nm": 1.81, "refractive_index_at_589_nm_by_polarisation": {"across c": 1.8, "along c": 1.83}, "birefringence_at_long_wavelengths": 0.023, "birefringence_at_589_nm": 0.025, "abbe_number": 56, "onset_of_direct_absorption_at_1_per_μm_eV": 7.04, "onset_above_band_gap_eV": 1.37, "onset_of_direct_absorption_at_10_per_μm_eV": 7.44, "direct_absorption_at_589_nm_per_μm": 0, "efficiency_of_an_ideal_solar_cell_0.5_μm_thick_by_direct_absorption_percent": 0.0}, "structure": {"origin_choice": 2, "cell": {"a": 3.665, "c": 14.015}, "sites": [["Ca", "2c", 0.25, 0.25, 0.089], ["Ca", "2c", 0.25, 0.25, 0.3303], ["Al", "2c", 0.25, 0.25, 0.8001], ["O", "2c", 0.25, 0.25, 0.9281], ["O", "4f", 0.75, 0.25, 0.2233], ["Cl", "2c", 0.25, 0.25, 0.5846]], "relaxed_in": "r²SCAN+rVV10", "starting_structure": "a calculated one, made by putting other elements into a structure from the Materials Project or the Crystallography Open Database and relaxing it with the learned potential PET-OMat"}, "ground_state": {"method": "r²SCAN+rVV10", "program": "dft", "energy_above_hull_meV_per_atom": 0, "magnetic_order": "none"}, "notes_on_the_results": {"notes": ["Every transition is moved up by 1.23 eV, which makes the least direct gap 6.58 eV, as in HSE06. The band gap in HSE06 is 5.67 eV, and without phonons nothing is absorbed between the two.", "The transition across r²SCAN+rVV10's least direct gap, at Γ, is weak: its Kane energy 2|p|²/m is 0.02 eV, as a mean over polarisations (0.04 across c and 0.00 along c). That is summed over the 4 transitions within about 0.03 eV of the lowest. The first transition at that point whose mean Kane energy is 1 eV or more lies 0.49 eV higher.", "Direct absorption that is under 1 per μm, but can still matter in a thick piece, begins at the least direct gap of 6.58 eV.", "Some polarisation reaches 1 per μm at 7.02 eV, and at 7.35 eV all of them do, a spread of 0.33 eV. By axis, it is first reached at 7.02 eV across c and 7.35 eV along c.", "Up to 14 eV, the mean ε₂, smoothed by 0.1 eV, has a peak of 6.6 at 9.5 eV.", "The onsets share the error of HSE06's gap. In our tests on crystals other than halides to which it gave 4 to 6 eV, HSE06 missed 14 measured band gaps by 0.4 eV on average, nearly always too narrow, and 28 edges of absorption by as much, either way."]}, "run_times": {"this_property": ["HSE06 single point with band energies (14 atoms, 36 k-points, bands at 2 k-points): 13 s on 16 vCPUs (AMD EPYC).", "r²SCAN+rVV10 single point with independent-particle optics (14 atoms, 98 k-points, 110 bands, k·p interpolation between the k-points): 46 s on 4 vCPUs (Intel Xeon).", "r²SCAN+rVV10 single point with independent-particle optics (14 atoms, 98 k-points, 1 k-point for the optics, 47 empty bands): 17 s on 4 vCPUs (Intel Xeon).", "Together these used 7.7 vCPU-minutes."]}}